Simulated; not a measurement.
{"formula": "VCrGaC", "space_group": "P-6m2", "property": "magnetic ground state among collinear orders", "method": {"name": "r²SCAN", "program": "dft", "known_error": "On metals of V to Ni other than oxides and halides in our tests, it told rightly whether a magnet has a net moment or is an antiferromagnet in 82 of 96, made strong magnets' net moments 14% too large on average, and gave moments to 13 of 22 that have no magnetic order. Its competing phases and elements may have used any of our builds. Put on one zero, their energies agreed within 0.13 meV per atom in nine of ten, but about one magnetic run in fifty ended in another state."}, "notes": ["The moments are spins alone, and a site's is that within a sphere whose radius is about 0.4 of its atom's shortest bond.", "r²SCAN puts the magnetic metals Cr, Fe and Co too low in energy beside many of their compounds, so one that has been made can seem unstable, most of all where that element is among its competing phases.", "Plain r²SCAN's moments in the antiferromagnetic metals that we tested were about right where the measured ones are large, but 1 to 2 μB too high where those are about 2 μB or less. Plain r²SCAN also gives moments, small or large, to many metals that have no magnetic order."], "caution": "Some of these results are doubtful; see the notes after them.", "values": {"magnetic_order": "antiferromagnetic", "kind_of_order_is_decided_in_this_method": true, "net_moment_μB_per_formula_unit": 0.0, "site_moments_μB": {"Cr": [1.54, -1.54], "C": [0.04, -0.04]}, "list_of_orders": [{"order": "the ground state's order (spins opposed in 2/3 of the Cr–Cr pairs at 2.94 Å, 1/3 at 5.09 Å, 2/3 at 5.11 Å and none at 8.43 Å)", "energy_meV_per_magnetic_atom": -32}, {"order": "spins opposed in 2/3 of the Cr–Cr pairs at 2.94 Å, 1/3 at 5.09 Å, 2/3 at 5.11 Å and all at 8.43 Å", "energy_meV_per_magnetic_atom": -30}, {"order": "spins opposed in 2/3 of the Cr–Cr pairs at 2.94 Å, 2/3 at 5.09 Å, 2/3 at 5.11 Å and all at 8.43 Å", "energy_meV_per_magnetic_atom": -0.3}, {"order": "spins opposed in none of the Cr–Cr pairs at 2.94 Å, none at 5.09 Å, none at 5.11 Å and all at 8.43 Å", "energy_meV_per_magnetic_atom": 0.0}, {"order": "parallel spins on Cr with V opposed", "energy_meV_per_magnetic_atom": 0}]}, "structure": {"cell": {"a": 2.907, "c": 12.695}, "sites": [["V", "2g", 0, 0, 0.3347], ["Cr", "2h", "1/3", "2/3", 0.163], ["Ga", "1a", 0, 0, 0], ["Ga", "1d", "1/3", "2/3", 0.5], ["C", "2i", "2/3", "1/3", 0.2474]], "relaxed_in": "r²SCAN", "starting_structure": "a calculated one from the Open Quantum Materials Database"}, "ground_state": {"method": "r²SCAN", "program": "dft", "energy_above_hull_meV_per_atom": 25}, "notes_on_the_results": {"notes": ["By their coarse meshes of k-points, the list's energies can be several meV off.", "Spins are opposed in 2/3 of the Cr–Cr pairs at 2.91 Å and in none at 4.14 Å. The spins form (110) layers 1.5 Å apart, two up and two down.", "This is the lowest state found from 18 collinear starts. The list's distances and energies, per Cr, are from rougher runs with fewer k-points, on the structure relaxed from parallel spins. With the two compared states relaxed and with the full k-points, this state lies 61 meV per Cr below the state whose large Cr spins are parallel. The list leaves out further states, from +0.6 up.", "By our own fit to the orders' energies, the couplings compete. So a non-collinear order, which this search leaves out, is likely to be lower.", "In its magnetic order, a distortion strains the crystal by up to 0.3% and shifts atoms by up to 0.01 Å, which is averaged out in the structure that is given."]}}